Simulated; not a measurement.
{"formula": "Sr3Mo2N6", "space_group": "Imm2", "property": "Seebeck coefficient against doping and temperature", "of": {"carriers": "electrons"}, "method": {"name": "Boltzmann equation at a constant relaxation time, on HSE06's bands with spin–orbit coupling, as our own script fitted them to its levels and r²SCAN's", "program": "The DFT code and BoltzTraP2 26.3.1", "known_error": "In our only tests with gaps over 1 eV in r²SCAN, on three oxides and TiCoSb, whose gaps reach 2.2 eV, it fell short of all 14 measured coefficients, typically by a third. Our checks add no k-points between the lines that a note describes, so a value can occasionally be off by several times what they show, above all where many bands cross near an edge, as in a supercell."}, "notes": ["Each mass is that of one parabolic band with as many electrons and the same conductivity or Seebeck coefficient.", "While one sign of carrier conducts, the coefficient depends on how the relaxation time changes with energy, and not on its length. The second set of values has scattering in proportion to the density of states, which in doped crystals missed measurements by more, nearly always falling short, and sometimes had the wrong sign.", "The highest power factor is sought among the dopings of 10¹⁷ to 10²¹ per cm³ that give the coefficient the carriers' own sign, and leave the Fermi level within 0.5 eV of the gap.", "Doping only moves the Fermi level in the static crystal's bands, which is crude at 10²¹ per cm³. Phonon drag and polarons are left out, and whether the crystal can be so doped or so heated isn't calculated.", "The remaining notes are on the crystal's structure and ground state.", "The gap in r²SCAN is typically 20 to 30% too narrow, by our tests."], "caution": "Some of these results are doubtful; see the notes after them.", "structure": {"cell": {"a": 3.575, "b": 20.623, "c": 4.77}, "sites": [["Sr", "2a", 0, 0, 0], ["Sr", "4d", 0, 0.1836, 0.0738], ["Mo", "4d", 0, 0.3939, 0.0537], ["N", "4d", 0, 0.0765, 0.439], ["N", "4d", 0, 0.3074, 0.9941], ["N", "4d", 0, 0.4054, 0.4257]], "relaxed_in": "r²SCAN", "starting_structure": "a guess, made by putting other elements into another crystal's structure, and relaxing or resizing it with learned potentials"}, "values": {"net_doping_per_cm3": [1e+18, 1e+19, 1e+20, 1e+21], "seebeck_coefficient_microvolt_per_K": {"300 K": [-515, -317, -126, -40], "600 K": [-594, -396, -205, -65], "900 K": [-646, -448, -254, -85]}, "seebeck_coefficient_with_scattering_by_density_of_states_microvolt_per_K": {"300 K": [-500, -301, -106, -49], "600 K": [-557, -359, -162, -67], "900 K": [-605, -407, -213, -85]}, "seebeck_coefficient_by_axis_microvolt_per_K": {"a": {"300 K": [-518, -320, -130, -44], "600 K": [-601, -403, -212, -69], "900 K": [-654, -456, -262, -88]}, "b": {"300 K": [null, null, null, null], "600 K": [null, null, null, null], "900 K": [null, null, null, null]}, "c": {"300 K": [-499, -300, -104, 53], "600 K": [-547, -349, -148, 55], "900 K": [-576, -377, -177, 33]}}, "conductivity_over_relaxation_time_1e18_per_ohm_m_s": {"300 K": [0.047, 0.47, 4.5, 31], "600 K": [0.042, 0.42, 4.0, 30], "900 K": [0.038, 0.38, 3.7, 29]}, "conductivity_over_relaxation_time_by_axis_1e18_per_ohm_m_s": {"a": {"300 K": [0.12, 1.2, 11, 90], "600 K": [0.11, 1.1, 11, 88], "900 K": [0.1, 1.0, 9.9, 84]}, "b": {"300 K": [null, null, null, null], "600 K": [null, null, null, null], "900 K": [null, null, null, null]}, "c": {"300 K": [0.024, 0.23, 2.0, 2.8], "600 K": [0.017, 0.17, 1.4, 2.7], "900 K": [0.011, 0.11, 0.99, 2.5]}}, "undoped_seebeck_coefficient_microvolt_per_K": {"900 K": -629}, "undoped_seebeck_coefficient_with_scattering_by_density_of_states_microvolt_per_K": {"900 K": -1035}, "undoped_seebeck_coefficient_by_axis_microvolt_per_K": {"a": {"900 K": -1009}, "b": {"900 K": null}, "c": {"900 K": 519}}, "undoped_conductivity_over_relaxation_time_1e18_per_ohm_m_s": {"900 K": 5.6e-05}, "undoped_conductivity_over_relaxation_time_by_axis_1e18_per_ohm_m_s": {"a": {"900 K": 0.00013}, "b": {"900 K": null}, "c": {"900 K": 3.9e-05}}, "undoped_carriers_of_each_sign_per_cm3": {"900 K": 1100000000000000.0}, "fermi_level_above_the_conduction_band_bottom_eV": {"300 K": [-0.1, -0.04, 0.05, 0.25], "600 K": [-0.25, -0.12, 0.01, 0.25], "900 K": [-0.41, -0.23, -0.04, 0.24]}, "conductivity_mass_in_electron_masses": {"300 K": [0.6, 0.6, 0.63, 0.9], "600 K": [0.67, 0.67, 0.7, 0.93], "900 K": [0.75, 0.75, 0.77, 0.96]}, "seebeck_mass_in_electron_masses": {"300 K": [1.2, 1.2, 1.0, 1.4], "600 K": [1.1, 1.1, 1.1, 1.1], "900 K": [1.1, 1.1, 1.1, 0.99]}, "highest_power_factor_over_relaxation_time_1e10_W_per_m_K2_s": {"300 K": 7.6, "600 K": 19, "900 K": 30}, "doping_at_that_power_factor_per_cm3": {"300 K": 6e+19, "600 K": 3e+20, "900 K": 4e+20}, "seebeck_coefficient_at_that_power_factor_microvolt_per_K": {"300 K": -162, "600 K": -133, "900 K": -157}, "gap_of_these_bands_eV": 2.0}, "ground_state": {"method": "r²SCAN", "program": "dft", "energy_above_hull_meV_per_atom": 0, "magnetic_order": "none"}, "notes_on_the_results": {"notes": ["The bands are r²SCAN's, corrected by a fit to HSE06's own levels at 49 k-points. Near the edges the fit misses a point that is left out of it by about 5 meV, on average.", "The bands have a gap of 2.00 eV, against a gap of 1.43 eV in r²SCAN with spin–orbit coupling.", "Within 0.3 eV of their bottom, the conduction bands have minima at the zone-boundary point k = (0.5, 0.5, 0) (one valley). Here k is in the reciprocal axes of the conventional cell. Valleys with a barrier of under 15 meV between them count as one. Where two bands cross, the interpolation can make the crossing look like a valley.", "The sums count the calculated bands' states within 1.2 eV of the band edges, with BoltzTraP2's limit on the Fermi function's argument (fd._FD_XMAX) set to 60. For the second set, our script finds the mean squared velocity at each energy in bins of 0.005 meV, on up to eight randomly shifted k-meshes.", "BoltzTraP2 interpolated the bands from 418 k-points that symmetry leaves distinct, and misses further points near the edges by about 1 meV. The crystal's lattice planes lie up to 10.3 Å apart, so each k-point near a band edge was put on a line of 16 across the zone, at right angles to those planes. As a check, the sums were repeated with lines of half as many, and with a Fourier series that is smoother from one line to the next, each time with other random shifts. That changes the given tables of Seebeck coefficients and conductivities by 1% or less, with a coefficient's size taken as at least 86 μV/K and at most 500. The values along an axis are null wherever it conducts under 2% as well as the best, since the fit's errors of a few meV can exceed the bands' own dispersion along it.", "The undoped values hang on the gap, and the coefficient above all on the assumption that electrons and holes have the same relaxation time. At 900 K they hold only for a perfect crystal, since a real one's defects can outnumber so few carriers. At 300 and 600 K so few carriers cross the gap that they aren't given.", "The values without an axis are for grains of all orientations side by side. It can conduct under 5% as well along b and along c as it does at best, so the coefficient there is of little use.", "The remaining notes are on the crystal's structure and ground state.", "The crystal's relaxation moved far from the starting structure.", "The crystal's relaxation began in space group C2 with 11 atoms in the primitive cell, and ended within 0.03 Å of the higher symmetry of space group Imm2."]}, "run_times": {"this_property": ["r²SCAN+SOC single point with band energies, 4 runs (11 atoms, 64 k-points): from 13 s (bands at 9 k-points) to 25 s (bands at 38 k-points) on 16 vCPUs, summing to 72 s.", "r²SCAN+SOC single point with band energies (11 atoms, 64 k-points, bands at 3 k-points): 36 s on 4 vCPUs (Intel Xeon).", "Gaussian-process model of a hybrid's correction to the bands, 3 runs: 1 to 2 s each on 4 vCPUs (AMD EPYC), summing to 5 s.", "HSE06+SOC single point with band energies, 2 runs (11 atoms, 25 k-points, light settings): 83 s (bands at 18 k-points) and 2.6 min (bands at 22 k-points) on 16 vCPUs (Intel Xeon).", "r²SCAN+SOC single point with band energies, 2 runs (11 atoms, 64 k-points): 23 s (bands at 116 k-points) and 48 s (bands at 117 k-points) on 16 vCPUs (Intel Xeon).", "BoltzTraP2, band interpolation and Boltzmann transport, 3 runs (11 atoms, 16 bands): from 34 s to 41 s (both of those: 418 irreducible k-points) on 4 vCPUs (AMD EPYC), summing to 1.9 min.", "BoltzTraP2, band interpolation and search for valleys (11 atoms, 16 bands, 191 irreducible k-points): 7 s on 4 vCPUs (AMD EPYC).", "Together these used 1.9 vCPU-hours."]}}